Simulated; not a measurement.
{"formula": "Np2H2I3Cl", "space_group": "P3m1", "property": "Bader charges", "method": {"name": "r²SCAN+rVV10, with Bader's analysis of the density", "program": "our DFT code", "known_error": "In our tests on over 100 crystals, our DFT code's and VASP's mean charges of an element differed by 0.01 e in the median, and by about 0.3 e at most, in perchlorates, where our DFT code's match a calculation with all the electrons."}, "notes": ["Sites are numbered by element in the order of the structure's list, and are given only where an element's atoms differ by 0.05 e or more.", "A Bader charge is not an oxidation state: in a salt it's usually smaller, and in an alloy it also counts how the atoms share the space.", "Our own script averages the atoms' charges, and gives any maximum of the density on a bond between two like atoms of a non-metal or metalloid to those atoms.", "The values leave out spin–orbit coupling.", "The remaining notes are on the crystal's structure and ground state.", "A partly filled 5f shell has several states in r²SCAN, and a calculation can end in one that is up to 0.1 eV per atom above the lowest, with another gap and another ranking of the magnetic orders.", "The ground state's moments on neptunium are the spins alone, without the orbital moments that spin–orbit coupling brings. The real moments on neptunium, and their order, may be quite different, or they may vanish.", "r²SCAN puts the filled 5f levels of neptunium too high and the empty ones too low, so the real gap may be much wider than r²SCAN's, as it was by 1.5 to 2 eV in our tests of three dioxides.", "With spin–orbit coupling a gap in r²SCAN+rVV10 is usually too narrow, so it needn't be nearer the real one than the gap without.", "r²SCAN+rVV10 can choose the wrong magnetic order, or give one to a crystal that really has none."], "caution": "The crystal's structure or ground state is in some doubt; see the notes after the results.", "structure": {"cell": {"a": 4.05, "c": 14.833}, "sites": [["Np", "1a", 0, 0, 0], ["Np", "1a", 0, 0, 0.4728], ["H", "1b", "1/3", "2/3", 0.4775], ["H", "1c", "2/3", "1/3", 1.0016], ["I", "1b", "1/3", "2/3", 0.1466], ["I", "1b", "1/3", "2/3", 0.853], ["I", "1c", "2/3", "1/3", 0.6208], ["Cl", "1c", "2/3", "1/3", 0.3592]], "relaxed_in": "r²SCAN+rVV10", "starting_structure": "a calculated one from the Open Quantum Materials Database"}, "values": {"mean_charges_e": {"Np": 1.81, "H": -0.6, "I": -0.57, "Cl": -0.71}, "charges_of_unlike_sites_e": {"Np1": 1.75, "Np2": 1.87}, "mean_basin_volumes_Å3": {"Np": 20.6, "H": 7.8, "I": 41.3, "Cl": 30.0}}, "ground_state": {"method": "r²SCAN+rVV10", "program": "our DFT code", "energy_above_hull_meV_per_atom": 5, "magnetic_order": "ferromagnetic", "kind_of_order_is_decided_in_this_method": false}, "notes_on_the_results": {"notes": ["The remaining notes are on the crystal's structure and ground state.", "The magnetic order is undecided, since the runs disagree on how the lowest states rank.", "The magnetic order is in doubt, since the runs that ranked the orders may have filled the orbitals differently.", "An earlier run with moments ended about 74 meV per atom below the ground state that is given, in a state of the electrons that the final runs didn't find again. So the crystal's energy is probably too high by about that, and the differences between its magnetic orders are in doubt."]}, "run_times": {"this_property": ["Our DFT code, r²SCAN+rVV10 single point with Bader charges (8 atoms, 225 k-points, spin-polarised): 3.9 min on 4 vCPUs (Intel Xeon)."]}}